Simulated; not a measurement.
{"formula": "CsTi3Bi5", "space_group": "P6/mmm", "property": "the elastic constants, and the bulk, shear and Young's moduli", "method": {"name": "small strains, starting from the crystal as relaxed in vdW-DF3-opt2", "program": "VASP 6.6.1", "run_in": "vdW-DF3-opt2", "as_run": ["VASP strained the relaxed crystal, in vdW-DF3-opt2."], "by_quantity": ["bulk modulus: vdW-DF3-opt2, Hill's mean"], "in_general": "The cell is strained slightly along each independent direction, its atoms are relaxed, and the elastic constants are read from the stresses, in the ground state's own method and magnetic order. The moduli are Hill's means for a dense polycrystal at 0 K. They say how a perfect crystal gives at first, and nothing of when it yields or breaks. Our DFT code, VASP or ABINIT gives the forces and stresses, and our own scripts fit the constants to them. Outside our DFT code they also relax the atoms, and they correct VASP's stress for its cutoff."}, "notes": ["VASP strained the relaxed crystal, in vdW-DF3-opt2."], "caution": "Some of these results are doubtful; see the notes after them.", "structure": {"cell": {"a": 5.78, "c": 9.375}, "sites": [["Cs", "1a", 0, 0, 0], ["Ti", "3g", 0.5, 0, 0.5], ["Bi", "1b", 0, 0, 0.5], ["Bi", "4h", "1/3", "2/3", 0.2397]], "relaxed_in": "vdW-DF3-opt2", "starting_structure": "a calculated one from the Open Quantum Materials Database"}, "values": {"bulk_modulus_in_GPa": 30, "shear_modulus_in_GPa": 17, "Young's_modulus_in_GPa": 43}, "notes_on_the_results": {"notes": ["Elastic constants in GPa (atoms relaxed under strains of about 2%, x along a and y in the plane of a and b): C₁₁ = 87.5, C₁₂ = 37.3, C₁₃ = 14.8, C₃₃ = 24.8, C₄₄ = 12.5.", "A polycrystal, by Hill's mean: bulk modulus 30.1 GPa, shear modulus 17.2 GPa, Young's modulus 43.3 GPa, Poisson's ratio 0.26. The crystal is so anisotropic that the mean is only a rough guide, since Reuss's and Voigt's bounds put the bulk modulus between 23.1 and 37.1 GPa."]}, "run_times": {"this_calculation": ["The learned potential PET-OMat, finite-difference Hessian to precondition DFT's relaxation, 4 runs (9 atoms): 7 to 8 s each on 4 vCPUs (Intel Xeon), summing to 30 s.", "VASP, vdW-DF3-opt2 relaxation in a fixed cell for the elastic constants, 4 runs (9 atoms, 600 k-points): from 14 min to 38 min (both of those: 3 steps) on 16 vCPUs (AMD EPYC), summing to 1.7 h.", "Together these used 27 vCPU-hours."]}}